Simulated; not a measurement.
{"formula": "RbZn4P3", "space_group": "P4/mmm", "property": "relaxed structure and formation energy", "method": {"name": "r²SCAN", "program": "dft", "known_error": "On compounds other than oxides and halides in our tests, it missed measured formation enthalpies by 0.06 eV per atom and volumes by 1.6% on average. Its competing phases and elements may have used any of our builds. Put on one zero, their energies agreed within 0.13 meV per atom in nine of ten, but about one magnetic run in fifty ended in another state."}, "notes": ["A learned potential took the relaxation's first steps, and DFT finished it. No distortion of lower symmetry was looked for, except any that an order of spins or orbitals brings, so the crystal may be unstable against one.", "The hull is built from a list of measured and predicted phases of these elements, in the same method. Most of those were relaxed by a learned potential and then loosely by DFT, which in a few left the potential's cell as it was.", "A label such as P1 counts that element's sites, in the structure's order.", "The formation energy is relative to bcc Rb, hcp Zn and black P (measured enthalpies usually start from red P or else from white P, which lies higher)."], "caution": "Some of these results are doubtful; see the notes after them.", "values": {"formation_energy_eV_per_atom": -0.408, "energy_above_hull_meV_per_atom": 0, "cohesive_energy_eV_per_atom": 2.51, "band_gap_eV": 0.48, "gap_is_direct": true, "least_direct_gap_eV": 0.48, "density_g_per_cm3": 4.43, "volume_Å3_per_atom": 20.62, "magnetic_order": "none", "dimensions_of_bonding": 3, "is_polar": false, "nearest_neighbours_Å": {"Zn–P": 2.39, "Rb–P": 3.61}, "neighbours": {"Rb": "8 P at 3.61 Å [RbP₈ cube]", "Zn": "4 P (2 at 2.39 and 2 at 2.56 Å) and 4 Zn at 2.85 Å [ZnP₄ tetrahedron, angles 104 to 115°]", "P1": "8 Zn at 2.56 Å", "P2": "4 Zn at 2.39 Å and 4 Rb at 3.61 Å"}, "lowest_mixture_of_other_formulas": [{"formula": "Rb2Zn5P4", "space_group": "Cmcm", "share_of_atoms": 0.688, "formation_energy_eV_per_atom": -0.44, "structure_is_by_analogy": true}, {"formula": "Zn3P2", "space_group": "P4_2/nmc", "share_of_atoms": 0.312, "formation_energy_eV_per_atom": -0.277, "structure_is_from": "the Materials Project"}], "energy_above_that_mixture_meV_per_atom": -19}, "measured": ["Measured at 200 K: a = 4.059 Å and c = 10.069 Å (He et al., Inorganic Chemistry, 2011; COD 4326075). The relaxed volume is 0.6% smaller. In the measured cell, the relaxed fractional coordinates put every atom within 0.04 Å of its measured place.", "Measured: volume 20.74 Å³/atom (200 K, diffraction)."], "structure": {"cell": {"a": 4.033, "c": 10.14}, "sites": [["Rb", "1a", 0, 0, 0], ["Zn", "4i", 0, 0.5, 0.3444], ["P", "1b", 0, 0, 0.5], ["P", "2h", 0.5, 0.5, 0.2175]], "relaxed_in": "r²SCAN", "before_relaxation": {"source": "a measured one from the Crystallography Open Database", "space_group": "P4/mmm", "cell": {"a": 4.059, "c": 10.069}, "sites": [["Rb", "1a", 0, 0, 0], ["Zn", "4i", 0, 0.5, 0.3423], ["P", "1b", 0, 0, 0.5], ["P", "2h", 0.5, 0.5, 0.2136]]}}, "notes_on_the_results": {"notes": ["With a gap as narrow as this crystal's, r²SCAN can put the wrong valley lowest, as it does in Ge.", "Through its 4 P, Zn shares edges with 5 Zn, and corners with 10 Zn (Zn–P–Zn 104 to 180°). That count leaves out Rb.", "Learned potentials relaxed some other structures of this formula and put them higher, and DFT didn't calculate them, so one may still be lower. The nearest is in space group R-3m, and is estimated to lie about 10 meV per atom higher.", "The relaxed crystal is itself among the listed phases, one from the Materials Project, and the Materials Project or the COD lists a sample in its space group.", "No moments survive from a start with parallel spins.", "The band gap is direct, at Γ.", "In r²SCAN, a gap as narrow as this crystal's is often half the real one, or less."]}, "run_times": {"relaxation_and_ground_state": ["r²SCAN single point, 2 runs (8 atoms): 5 s (64 k-points, spin-polarised) and 10 s (256 k-points) on 4 vCPUs (AMD EPYC).", "r²SCAN relaxation (8 atoms, 100 k-points, 5 steps): 8 s on 4 vCPUs (AMD EPYC).", "r²SCAN single point with band energies, 4 runs (8 atoms, 128 k-points): from 4 s (bands at 5 k-points) to 11 s (bands at 102 k-points) on 4 vCPUs (AMD EPYC), summing to 30 s.", "Together these used 3.5 vCPU-minutes."]}}